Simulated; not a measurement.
{"formula": "SiC", "space_group": "F-43m", "property": "point defect", "of": {"defect": "interstitial B"}, "method": {"name": "HSE06 supercell at one k-point, with the atoms relaxed from where r²SCAN left them after a search in PBEsol, and corrected for its size, with r²SCAN's changes of energy in a larger supercell of 144 atoms", "program": "VASP 6.6.1, with our DFT code for the band gap and the permittivities, and pydefect 0.10.1 for the correction", "known_error": "This sort of defect wasn't checked systematically, but donors' levels deeper than 0.1 eV were 0.3 eV from measured ones on average, and anion vacancies' 0.5 eV; those tests had no larger supercell and no relaxation in the hybrid. This method failed a later check on impurities of many sorts, though it would have passed without the cases in Ge. It missed 11 of 52 measured levels, and we allowed at most a fifth. With each missed one put at a band edge, it was off by 17% of the gap on average, and a guess of mid-gap by 24%. That leaves out 54 more, which it hadn't settled or hadn't been run for. Of the 33 in hosts other than Ge it missed 2, and was off by 9%, against that guess's 24%."}, "notes": ["Each charge's spin was chosen at a k-point that splits degenerate levels, and in PBEsol unless another came close there, so a higher one may be the true one. Only the nearest neighbours are listed, so longer bonds may be left out.", "The remaining notes are on the crystal's structure and ground state.", "The gap in r²SCAN is typically 20 to 30% too narrow, by our tests."], "caution": "Some of these results are doubtful; see the notes after them.", "structure": {"cell": {"a": 4.356}, "sites": [["Si", "4a", 0, 0, 0], ["C", "4c", 0.25, 0.25, 0.25]], "relaxed_in": "r²SCAN", "starting_structure": "a measured one from the Crystallography Open Database"}, "values": {"host_band_gap_eV": 2.23, "stable_charges": [3, 2, 1, 0], "further_charges_may_be_stable": true, "transition_levels": [{"charges": "+3/+2", "above_valence_band_eV": 1.4, "below_conduction_band_eV": 0.83}, {"charges": "+2/+1", "above_valence_band_eV": 1.6, "below_conduction_band_eV": 0.63}, {"charges": "+1/0", "above_valence_band_eV": 2.19, "below_conduction_band_eV": 0.04, "kind": "shallow donor"}], "capture_of_a_carrier": {"charge_before": 2, "captures": "hole", "zero_phonon_line_eV": 1.4, "relaxation_energy_eV": 0.78, "mean_phonon_energy_meV": null, "huang_rhys_factor": null, "classical_barrier_to_nonradiative_capture_eV": null, "emission_peak_if_radiative_eV": 0.62, "emission_width_at_300_K_eV": null}}, "ground_state": {"method": "r²SCAN", "program": "our DFT code", "energy_above_hull_meV_per_atom": 0, "magnetic_order": "none"}, "notes_on_the_results": {"notes": ["Charges from +3 to +1 were calculated, in a supercell of 72 atoms whose images lie 9.7 Å apart. There, at one mean-value k-point, away from Γ, VASP relaxed about 19 defect structures with PBEsol, and then, with r²SCAN, the best at each charge that the defect held. A relaxation stops, often at its first step in the second functional, once it is predicted to gain under 4 meV more in the first or 8 meV in the second, and that gain is counted. One that runs out of steps may have up to 50 meV left. The size correction (after Kumagai and Oba) uses a static permittivity of 9.8.", "VASP then relaxed the perfect cell and three of the defect's structures in HSE06, on the same lattice. The perfect cell's atoms hardly moved. The valence-band top is the perfect cell's highest level, moved by r²SCAN's step from its k-point to the true top, and the gap of 2.2 eV is HSE06's by our DFT code.", "With r²SCAN, VASP also relaxed the states that are stable or nearly so in a larger supercell, of 144 atoms whose images lie 12.7 Å apart, and corrected them likewise. That changed their energies by −0.15 eV at +3, −0.06 eV at +2 and +0.03 eV at +1. HSE06 wasn't run in that cell, and its energies at those charges are given the same changes.", "As the Fermi level rises through the gap, the defect's charge goes from +3 to +2, then +1, then 0. (+3/+2) lies 1.40 eV above the valence-band top and 0.83 eV below the conduction-band bottom. (+2/+1) lies 1.60 eV above the valence-band top and 0.63 eV below the conduction-band bottom. (+1/0) is shallow: no supercell had that charge, and a hydrogen-like model with a calculated band mass of 0.29 free-electron masses binds it by roughly 0.042 eV. No negative state was found to be stable in the gap.", "Counting from the valence-band top, the study from r²SCAN's energies, in the same gap, has (+3/+2) at 1.39 eV; (+2/+1) at 1.70 eV; (+1/0) shallow, about 0.042 eV from the conduction-band bottom by a hydrogen-like model.", "At a charge of +3, it has 4 C at 1.74 Å. At a charge of +2, with one unpaired electron and 58% of the atoms' spin on one B, it has 3 C at 1.65 Å. At a charge of +1, it has 3 C at 1.69 Å and 3 Si at 1.99 Å.", "The defect's own relaxation in HSE06 gained 0.00 eV at +3, 0.01 eV at +2 and 0.00 eV at +1.", "At a charge of +2 the defect can capture a hole from the valence-band top, which frees 1.40 eV. The atoms then move, and give 0.78 eV to phonons, so the emission peaks at 0.62 eV. Of that relaxation, 0.09 eV is the correction for the cell's size, mostly for the ions' polarisation beyond it. The motion and its forces are only those within the cell. By the forces that set off that motion, the phonons' mean energy is 68 meV, and so the Huang–Rhys factor is 11. That makes the band 0.54 eV wide at half its height in the cold, and 0.58 eV at 300 K. The two states' parabolas cross 0.12 eV up, which is the classical barrier to capture without light. Any error in HSE06's gap passes into these energies. The final charge also has a metastable structure, and it wasn't tested whether the atoms would pass through that. If they do, the relaxation energy includes the further fall from it, and one pair of parabolas doesn't describe the move. So the phonons' energy, the Huang–Rhys factor, the width and the barrier are in doubt. In our one test, HSE06 put the emission of C in GaN 0.6 eV too low.", "No run was made at a charge of 0, so a deeper state there isn't ruled out. No run was made at a negative charge, since the search stops where PBEsol shows no level of the defect's own for more electrons, so such a state isn't ruled out. No search was made for a distortion that traps its electron on the host's atoms, and one so light is taken to stay free.", "A shallow level's depth isn't the hybrid's own, since the model takes its mass and permittivity from the study in r²SCAN. The charge +2 is stable by only 0.10 eV, which is within this method's error, so it may not be stable at all.", "The search started with this B in the crystal's open spaces, in a bond, and sharing a site with an atom of each element, though the outermost charges may have begun only in the open spaces. Where that left a charge with several likely forms, r²SCAN relaxed each, and chose among them. A lower form that none of the starts leads to isn't ruled out.", "The functionals r²SCAN, HSE06 and DD-RSH-CAM agree that this defect can turn positive (a donor level), and that it is stable at a charge of +3, +2, +1 and 0. A level counts here however deep it is, and needn't dope the crystal. Further charges may be stable in each. Of the levels that can be compared, (+2/+1) differs most: r²SCAN, HSE06 and DD-RSH-CAM put it 76%, 72% and 72% of the way up their gaps, and differ by 4% of the gap. These results aren't independent: each hybrid starts from r²SCAN's structures and spins and tries no other charge, and r²SCAN takes HSE06's band edges."]}, "run_times": {"this_property": ["Our DFT code, r²SCAN single point (2 atoms, 432 k-points): 3 s on 4 vCPUs (AMD EPYC).", "Our DFT code, HSE06 single point with band energies (2 atoms, 432 k-points, bands at 1 k-point): 4 s on 16 vCPUs (AMD EPYC).", "Our DFT code, r²SCAN single point with band energies (2 atoms, 10×10×10 k-mesh, bands at 4 k-points): 3 s on 4 vCPUs (AMD EPYC).", "Our DFT code, r²SCAN DFPT Γ-point phonons, permittivity and Born charges with their ground state (2 atoms, 432 k-points, further k-points of its own for the field's response): 5 s on 4 vCPUs (AMD EPYC).", "pydefect, finite-size charge corrections, 32 runs: 2 to 4 s each on 4 vCPUs, summing to 83 s.", "Its runs, timed or not, include those on the perfect crystal, and the semilocal search for the defect's structures."]}}